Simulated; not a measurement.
{"formula": "RbKHgF6", "space_group": "P3m1", "property": "relaxed structure and formation energy", "method": {"name": "r²SCAN", "program": "our DFT code", "known_error": "On oxides and halides in our tests, it missed measured formation enthalpies by 0.07 eV per atom and volumes by 1% on average. Its competing phases and elements may have used any of our builds. Put on one zero, their energies agreed within 0.13 meV per atom in nine of ten, but about one magnetic run in fifty ended in another state."}, "notes": ["The values with spin–orbit coupling rest on a further run, with no atom moved and the spins started along c. All the others leave it out. In our tests on six compounds, our DFT code and VASP differed by 0.01 eV per atom on average in the coupling's effect on the formation energy.", "The hull is built from a list of measured and predicted phases of these elements, in the same method. Most of those were relaxed by a learned potential and then loosely by DFT, which in a few left the potential's cell as it was.", "A label such as F1 counts that element's sites, in the structure's order.", "The formation energy is relative to bcc Rb, bcc K, solid Hg and F₂ molecules.", "Our list of phases has no other structure of this formula, so none was compared.", "Its gap is called direct or indirect in the zone of the magnetic cell, which is twice as large as the crystal's primitive cell and folds its bands.", "The gap of a halide in r²SCAN is typically 25 to 35% too narrow, by our tests.", "r²SCAN can choose the wrong magnetic order, or give one to a crystal that really has none."], "structure": {"cell": {"a": 6.025, "c": 4.679}, "sites": [["Rb", "1a", 0, 0, 0], ["K", "1b", "1/3", "2/3", 0.4429], ["Hg", "1c", "2/3", "1/3", 0.7233], ["F", "3d", 0.4952, 0.5048, 0.9502], ["F", "3d", 0.835, 0.165, 0.4871]], "relaxed_in": "r²SCAN", "before_relaxation": {"source": "a calculated one from the Alexandria database", "space_group": "P3", "cell": {"a": 6.223, "c": 4.782}, "sites": [["Rb", "1a", 0, 0, 0], ["K", "1b", "1/3", "2/3", 0.446], ["Hg", "1c", "2/3", "1/3", 0.7179], ["F", "3d", 0.0057, 0.4746, 0.9441], ["F", "3d", 0.3324, 0.202, 0.4862]]}}, "values": {"formation_energy_eV_per_atom": -2.003, "energy_above_hull_meV_per_atom": 3, "cohesive_energy_eV_per_atom": 2.82, "band_gap_eV": 1.1, "gap_is_direct": false, "least_direct_gap_eV": 1.18, "density_g_per_cm3": 4.96, "volume_Å3_per_atom": 16.35, "magnetic_order": "antiferromagnetic", "kind_of_order_is_decided_in_this_method": true, "net_moment_μB_per_formula_unit": 0.0, "formation_energy_with_spin_orbit_eV_per_atom": -2.015, "band_gap_with_spin_orbit_eV": 1.05, "dimensions_of_bonding": 3, "is_polar": true, "nearest_neighbours_Å": {"Hg–F": 2.08, "K–F": 2.86, "Rb–F": 2.86}, "neighbours": {"Rb": "12 F (3 at 2.86, 3 at 2.95 and 6 at 3.02 Å) [RbF₁₂ anticuboctahedron]", "K": "12 F (3 at 2.86, 3 at 2.91 and 6 at 3.02 Å) [KF₁₂ anticuboctahedron]", "Hg": "6 F at 2.08 Å [HgF₆ octahedron, angles 85 to 96°]", "F1": "1 Hg at 2.08 Å, 2 K at 2.86 and 2.91 Å and 2 Rb at 3.02 Å", "F2": "1 Hg at 2.08 Å, 2 Rb at 2.86 and 2.95 Å and 2 K at 3.02 Å"}, "shortest_distances_of_other_pairs_Å": {"Rb–Hg": 3.71, "K–Hg": 3.72}, "lowest_mixture_of_other_formulas": [{"formula": "K2HgF6", "space_group": "P-3m1", "share_of_atoms": 0.5, "formation_energy_eV_per_atom": -2.0, "structure_is_by_analogy": true}, {"formula": "Rb2HgF6", "space_group": "P-3m1", "share_of_atoms": 0.5, "formation_energy_eV_per_atom": -2.011, "structure_is_from": "OQMD"}], "energy_above_that_mixture_meV_per_atom": 3}, "notes_on_the_results": {"notes": ["DFT reaches this structure both by itself and after a learned potential has taken the relaxation's first steps. No distortion of lower symmetry was looked for, except any that an order of spins or orbitals brings, so the crystal may be unstable against one.", "The crystal's relaxation began in space group P3 with 9 atoms in the primitive cell, and ended within 0.03 Å of the higher symmetry of space group P3m1.", "The relaxed crystal is itself among the listed phases, one from Alexandria."]}, "run_times": {"relaxation_and_ground_state": ["The learned potential PET-MAD, first guess at the structure, which DFT may not use (9 atoms): 12 s on 4 vCPUs (AMD EPYC).", "Our DFT code, r²SCAN single point, 6 runs: from 4 s (9 atoms, 80 k-points, light settings) to 13 s (9 atoms, 80 k-points, spin-polarised) on 4 vCPUs, summing to 50 s.", "Our DFT code, r²SCAN single point, 2 runs (18 atoms, spin-polarised, light settings): 5 s (36 k-points) and 8 s (40 k-points) on 16 vCPUs.", "Our DFT code, r²SCAN relaxation, 5 runs (spin-polarised): from 7 s (9 atoms, 4×4×4 k-mesh, 6 steps) to 17 s (18 atoms, 126 k-points, 2 steps) on 16 vCPUs, summing to 61 s.", "Our DFT code, r²SCAN single point with band energies, 4 runs (18 atoms, spin-polarised): from 15 s (24 k-points, bands at 14 k-points) to 39 s (126 k-points, bands at 140 k-points) on 16 vCPUs, summing to 1.7 min.", "Our DFT code, r²SCAN+SOC single point with band energies (18 atoms, 24 k-points, bands at 14 k-points): 21 s on 16 vCPUs (AMD EPYC).", "Together these used 56 vCPU-minutes."]}}